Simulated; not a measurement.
{"formula": "MgPt3O6", "space_group": "Cmmm", "property": "band gap", "method": {"name": "HSE06, without phonons or spin–orbit coupling, but for the values that name the coupling", "program": "dft", "known_error": "We have no test on such crystals, and in our tests on nine compounds of Pd, Pt or Ir without moments, none an oxide, fluoride or chloride, HSE06 missed the measured gap by 0.3 eV on average, either way."}, "notes": ["HSE06's band edges were sought on its k-mesh, at points where the ground state's bands lie at or near their edges, and where its own levels pointed to a narrower gap. So a place that symmetry doesn't fix is usually taken from those bands, and is only rough.", "The change that spin–orbit coupling makes to the gap is from HSE06 made self-consistent with it.", "Coordinates of k are in the reciprocal axes of the conventional cell."], "structure": {"cell": {"a": 7.094, "b": 9.909, "c": 3.187}, "sites": [["Mg", "2a", 0, 0, 0], ["Pt", "2b", 0.5, 0, 0], ["Pt", "4f", 0.25, 0.25, 0.5], ["O", "4j", 0, 0.1482, 0.5], ["O", "8p", 0.2129, 0.3727, 0]], "relaxed_in": "r²SCAN", "starting_structure": "a calculated one from the Materials Project"}, "values": {"band_gap_eV": 1.33, "gap_type": "indirect", "valence_top_at": "zone-boundary point k = (0, 1, 0.5)", "conduction_bottom_at": "near k = (0.15, 1, 0.38)", "least_direct_gap_eV": 1.37, "least_direct_gap_at": "zone-boundary point k = (0, 1, 0.5)", "band_gap_with_spin_orbit_eV": 1.23, "least_direct_gap_with_spin_orbit_eV": 1.26}, "ground_state": {"method": "r²SCAN", "program": "dft", "energy_above_hull_meV_per_atom": 0, "band_gap_eV": 0.54, "band_gap_with_spin_orbit_eV": 0.5, "magnetic_order": "none"}, "notes_on_the_results": {"notes": ["At their nearest, the two edges' k-points lie 0.28 Å⁻¹ apart."]}, "run_times": {"this_property": ["HSE06 single point with band energies, 2 runs (10 atoms): 16 s (54 k-points, bands at 2 k-points) and 1.7 min (150 k-points, bands at 5 k-points) on 16 vCPUs.", "HSE06+SOC single point with band energies (10 atoms, 54 k-points, bands at 2 k-points): 83 s on 16 vCPUs (AMD EPYC).", "Together these used 54 vCPU-minutes."]}}